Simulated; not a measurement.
{"formula": "CaZrO3", "space_group": "Pnma", "property": "point defect", "of": {"defect": "Zr on Ca's site"}, "method": {"name": "HSE06 supercell at one k-point, with the atoms relaxed from where r²SCAN left them after a search in PBEsol, and corrected for its size, with r²SCAN's changes of energy in a larger supercell of 200 atoms", "program": "VASP 6.6.1, with our DFT code for the band gap and the permittivities, and pydefect 0.10.1 for the correction", "known_error": "This sort of defect wasn't checked systematically, but donors' levels deeper than 0.1 eV were 0.3 eV from measured ones on average, and anion vacancies' 0.5 eV; those tests had no larger supercell and no relaxation in the hybrid."}, "notes": ["Charges from +2 to 0 were calculated, in a supercell of 80 atoms whose images lie 11.2 Å apart. There, at one mean-value k-point, away from Γ, VASP relaxed twelve defect structures with PBEsol, and then, with r²SCAN, the best at each charge that the defect held. A relaxation stops, often at its first step in the second functional, once it is predicted to gain under 4 meV more in the first or 8 meV in the second, and that gain is counted. One that runs out of steps may have up to 50 meV left. The size correction (after Kumagai and Oba) uses a static permittivity of 29 to 53 by axis.", "The remaining notes are on the crystal's structure and ground state.", "The gap in r²SCAN is typically 20 to 30% too narrow, by our tests."], "caution": "Some of these results are doubtful; see the notes after them.", "structure": {"cell": {"a": 5.771, "b": 8.013, "c": 5.579}, "sites": [["Ca", "4c", 0.0516, 0.25, 0.4862], ["Zr", "4a", 0, 0, 0], ["O", "4c", 0.4583, 0.25, 0.6078], ["O", "8d", 0.2002, 0.5573, 0.6975]], "relaxed_in": "r²SCAN", "starting_structure": "a measured one from the Crystallography Open Database"}, "values": {"host_band_gap_eV": 5.66, "stable_charges": [2, 1, 0], "further_charges_may_be_stable": true, "transition_levels": [{"charges": "+2/+1", "above_valence_band_eV": 5.24, "below_conduction_band_eV": 0.43}, {"charges": "+1/0", "above_valence_band_eV": 5.33, "below_conduction_band_eV": 0.33}], "capture_of_a_carrier": {"charge_before": 1, "captures": "hole", "zero_phonon_line_eV": 5.24, "relaxation_energy_eV": 1.41, "mean_phonon_energy_meV": 56, "huang_rhys_factor": null, "classical_barrier_to_nonradiative_capture_eV": 2.6, "emission_peak_if_radiative_eV": 3.83, "emission_width_at_300_K_eV": 0.74}}, "ground_state": {"method": "r²SCAN", "program": "our DFT code", "energy_above_hull_meV_per_atom": 0, "magnetic_order": "none"}, "notes_on_the_results": {"notes": ["VASP then relaxed the perfect cell and four of the defect's structures in HSE06, on the same lattice. The perfect cell's atoms moved by up to 0.01 Å, which gained 0.03 eV, and the defect's structures were given the same moves beforehand. The valence-band top is the perfect cell's highest level, moved by r²SCAN's step from its k-point to the true top. The gap of 5.66 eV is HSE06's by our DFT code on r²SCAN's structure, plus the 0.02 eV by which relaxing widened it at the cell's k-point.", "With r²SCAN, VASP also relaxed the states that are stable or nearly so in a larger supercell, of 200 atoms whose images lie 14.9 Å apart, and corrected them likewise. That changed their energies by −0.07 eV at +2, −0.02 eV at +1 and +0.03 eV at 0. HSE06 wasn't run in that cell, and its energies at those charges are given the same changes.", "As the Fermi level rises through the gap, the defect's charge goes from +2 to +1, then 0. (+2/+1) lies 5.24 eV above the valence-band top and 0.43 eV below the conduction-band bottom. (+1/0) lies 5.33 eV above the valence-band top and 0.33 eV below the conduction-band bottom. No negative state was found to be stable in the gap.", "Counting from the valence-band top, the study from r²SCAN's energies, in HSE06's gap of 5.64 eV on r²SCAN's structure, has (+2/+1) at 4.92 eV; (+1/0) unsettled at 5.50 eV. That study's energy at a charge of +1 isn't plain r²SCAN's, whose self-interaction tends to spread a carrier. The trapped electron's energy is taken from its orbital, as calculated in the same structure without that carrier.", "At a charge of +2, it has 6 O at 2.10 to 2.26 Å, where Ca had 6 O at 2.33 to 2.66 Å. At a charge of +1, with one unpaired electron and 80% of the atoms' spin on one Zr, it has 6 O at 2.11 to 2.42 Å, where Ca had 6 O at 2.33 to 2.66 Å (of which 1 O is now 3.30 Å away), and lies 0.4 Å off the site. At a charge of 0, it has 5 O at 2.10 to 2.57 Å, where Ca had 6 O at 2.33 to 2.66 Å (of which 2 O are now 2.63 to 3.41 Å away), and lies 0.6 Å off the site.", "The defect's own relaxation in HSE06 gained 0.01 eV at +2, 0.01 eV at +1 and 0.02 eV at 0. With self-interaction taken out, the study in r²SCAN traps an electron 0.72 eV from the conduction-band bottom, at a charge of +1. Methods can differ by half an eV or more on such a carrier, even on one structure.", "At a charge of +1 the defect can capture a hole from the valence-band top, which frees 5.24 eV. The atoms then move, by 6.0 amu^½ Å in mass-weighted distance, and give 1.41 eV to phonons, so the emission peaks at 3.83 eV. Of that relaxation, 0.47 eV is the correction for the cell's size, mostly for the ions' polarisation beyond it. The motion and its forces are only those within the cell. By the forces that set off that motion, the phonons' mean energy is 56 meV, and so the Huang–Rhys factor is 25. That makes the band 0.66 eV wide at half its height in the cold, and 0.74 eV at 300 K. The two states' parabolas cross 2.6 eV up, which is the classical barrier to capture without light. Any error in HSE06's gap passes into these energies. Stiff modes rule the phonons' mean energy, and far softer ones the atoms' motion, so that Huang–Rhys factor can't be trusted. In our one test, HSE06 put the emission of C in GaN 0.6 eV too low.", "Where Zr has a partly filled d or f shell, its levels are less sure, since its starting structures and spins are r²SCAN's, and a hybrid too can misplace such a shell. No run was made at a negative charge, since the search stops where PBEsol shows no level of the defect's own for more electrons, so such a state isn't ruled out.", "Places off the site weren't searched at a charge of +2, and so small an ion may lie lower at one. Only the nearest neighbours are listed, so longer bonds may be left out.", "The charge +1 is stable by only 0.04 eV, which is within this method's error, so it may not be stable at all. HSE06 often makes so wide a gap too narrow, by a few tenths of an eV or, in the widest, by over 2 eV, so levels may lie further from one edge or both than is given, and one just inside the true gap may be missed.", "The remaining notes are on the crystal's structure and ground state.", "Learned potentials relaxed some other structures of this formula and put them higher, and DFT didn't calculate them, so one may still be lower."]}, "run_times": {"this_property": ["Our DFT code, r²SCAN single point (20 atoms, 36 k-points): 9 s on 4 vCPUs (Intel Xeon 6975P-C).", "Our DFT code, HSE06 single point with band energies (20 atoms, 24 k-points, bands at 5 k-points): 79 s on 16 vCPUs (Intel Xeon).", "Our DFT code, r²SCAN single point with band energies (20 atoms, 90 k-points, bands at 4 k-points): 9 s on 4 vCPUs (AMD EPYC 9R45).", "Our DFT code, r²SCAN DFPT Γ-point phonons, permittivity and Born charges with their ground state (20 atoms, 36 k-points, further k-points of its own for the field's response): 32 s on 16 vCPUs (AMD EPYC).", "pydefect, finite-size charge corrections, 23 runs: 2 to 5 s each on 4 vCPUs, summing to 66 s.", "Its runs, timed or not, include those on the perfect crystal, and the semilocal search for the defect's structures."]}}